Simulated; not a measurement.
{"formula": "Rb2Tl2PbBr6", "space_group": "C2/m", "property": "refractive index and optical absorption", "method": {"name": "r²SCAN with spin–orbit coupling, by independent particles, with the shift that would give HSE06's gap without the coupling, and without excitons, local fields or phonons", "program": "dft", "known_error": "In our tests it missed 15 measured gaps of compounds of Tl, Pb or Bi by 0.4 eV on average, mostly too low, and eight refractive indices were 4% too high."}, "notes": ["Each transition is smeared by 0.1 eV, which limits how well an onset is placed.", "In our tests on five halides of Tl or Pb, HSE06's gap with the coupling was 0.4 to 1.0 eV narrower than the measured one.", "The remaining notes are on the crystal's structure and ground state.", "Without spin–orbit coupling, the gap in r²SCAN+rVV10 of a halide of Tl or Pb is typically about 10% too narrow.", "With spin–orbit coupling a gap in r²SCAN+rVV10 is usually too narrow, so it needn't be nearer the real one than the gap without."], "values": {"refractive_index_at_long_wavelengths": 1.99, "electronic_permittivity": 3.95, "refractive_index_at_589_nm": 2.1, "refractive_index_at_589_nm_by_polarisation": {"at 33° from c": 2.04, "at 53° from a": 2.13, "along b": 2.13}, "birefringence_at_long_wavelengths": 0.056, "birefringence_at_589_nm": 0.093, "abbe_number": 11, "onset_of_direct_absorption_at_1_per_μm_eV": 3.2, "onset_above_band_gap_eV": 0.1, "onset_of_direct_absorption_at_10_per_μm_eV": 3.38, "direct_absorption_at_589_nm_per_μm": 0, "efficiency_of_an_ideal_solar_cell_0.5_μm_thick_by_direct_absorption_percent": 2.7}, "structure": {"cell": {"a": 8.538, "b": 13.814, "c": 7.714, "beta": 110.26}, "sites": [["Rb", "4g", 0, 0.3422, 0], ["Tl", "4h", 0, 0.1807, 0.5], ["Pb", "2a", 0, 0, 0], ["Br", "4i", 0.2057, 0, 0.7475], ["Br", "8j", 0.2293, 0.1547, 0.2367]], "relaxed_in": "r²SCAN+rVV10", "starting_structure": "a calculated one from the Alexandria database"}, "ground_state": {"method": "r²SCAN+rVV10", "program": "dft", "energy_above_hull_meV_per_atom": 48, "magnetic_order": "none"}, "notes_on_the_results": {"notes": ["Every transition is moved up by 0.39 eV, which without the coupling would make the least direct gap 3.80 eV, as in HSE06. The coupling narrows r²SCAN's least direct gap by 0.60 eV, to 2.81 eV, which the shift makes 3.20 eV. It narrows r²SCAN's band gap by 0.58 eV, and the same change turns the 3.68 eV in HSE06 into 3.10 eV.", "The polarisations' onsets lie close together: their spread, from where one reaches 1 per μm to where all do, is 0.03 eV.", "Up to 10 eV, the mean ε₂, smoothed by 0.1 eV, has peaks of 2.3 at 3.6 eV, 5.0 at 4.8 eV and 4.6 at 5.5 eV.", "Sunlight (AM1.5G) offers 1.4 mA/cm² above the band gap of 3.10 eV, of which a film 500 nm thick on a mirror, with no reflection at its front, absorbs 1.1 by direct transitions. With only the radiative loss of a perfect absorber with that gap, a film's efficiency would be 2.7%.", "Without the coupling, by the same functional and shift, absorption would reach 1 per μm at 3.80 eV, which is 0.12 eV above its band gap of 3.68 eV; the spread between polarisations would be 0.30 eV; the index at 589 nm would be 2.03; the Abbe number would be 15.3; a film's efficiency would be 0.2%."]}, "run_times": {"this_property": ["r²SCAN single point, 2 runs (11 atoms): 6 s (3×3×3 k-mesh) and 12 s (96 k-points) on 4 vCPUs (AMD EPYC).", "r²SCAN single point with band energies (11 atoms, 3×3×3 k-mesh, bands at 66 k-points): 10 s on 16 vCPUs (AMD EPYC).", "r²SCAN single point with band energies (11 atoms, 3×3×3 k-mesh, bands at 14 k-points): 10 s on 4 vCPUs (AMD EPYC).", "HSE06 single point with band energies (11 atoms, 18 k-points, bands at 5 k-points): 28 s on 16 vCPUs (AMD EPYC).", "r²SCAN+SOC single point with band energies (11 atoms, 3×3×3 k-mesh, with a search for the band edges over many further k-points): 13 s on 16 vCPUs (Intel Xeon).", "r²SCAN+SOC single point with independent-particle optics (11 atoms, 100 k-points, 800-point k-mesh for the optics, 244 bands): 9.8 min on 16 vCPUs (AMD EPYC).", "r²SCAN single point with independent-particle optics (11 atoms, 100 k-points, 800-point k-mesh for the optics, 122 bands): 32 s on 16 vCPUs (AMD EPYC).", "r²SCAN single point with independent-particle optics (11 atoms, 40 k-points, 20-point k-mesh for the optics, 122 bands, k·p interpolation between the k-points): 60 s on 4 vCPUs (Intel Xeon).", "Together these used 3.1 vCPU-hours."]}}